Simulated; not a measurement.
{"formula": "La5In2Si", "space_group": "Pbam", "property": "Bader charges", "method": {"name": "r²SCAN, with Bader's analysis of the density", "program": "our DFT code", "known_error": "In our tests on over 100 crystals, our DFT code's and VASP's mean charges of an element differed by 0.01 e in the median, and by about 0.3 e at most, in perchlorates, where our DFT code's match a calculation with all the electrons."}, "notes": ["Sites are numbered by element in the order of the structure's list, and are given only where an element's atoms differ by 0.05 e or more.", "A Bader charge is not an oxidation state: in a salt it's usually smaller, and in an alloy it also counts how the atoms share the space.", "Our own script averages the atoms' charges, and gives any maximum of the density on a bond between two like atoms of a non-metal or metalloid to those atoms.", "Electrons between the atoms, as in an electride, count as an atom's unless the density has a maximum there."], "structure": {"cell": {"a": 6.98, "b": 13.475, "c": 5.364}, "sites": [["La", "2a", 0, 0, 0], ["La", "4g", 0.1422, 0.2846, 0], ["La", "4h", 0.1459, 0.5851, 0.5], ["In", "4h", 0.1028, 0.8444, 0.5], ["Si", "2c", 0, 0.5, 0]], "relaxed_in": "r²SCAN", "starting_structure": "a calculated one from the Alexandria database"}, "values": {"mean_charges_e": {"La": 1.04, "In": -1.63, "Si": -1.96}, "charges_of_unlike_sites_e": {"La1": 1.14, "La2": 0.99, "La3": 1.05}, "mean_basin_volumes_Å3": {"La": 27.6, "In": 40.0, "Si": 34.5}}, "ground_state": {"method": "r²SCAN", "program": "our DFT code", "energy_above_hull_meV_per_atom": 31, "magnetic_order": "none"}, "run_times": {"this_property": ["Our DFT code, r²SCAN single point with Bader charges (16 atoms, 180 k-points): 25 s on 16 vCPUs (AMD EPYC)."]}}